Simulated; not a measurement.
{"formula": "Cs3Fe2Cl9", "space_group": "P6_3/mmc", "property": "orbital make-up of the electronic states", "method": {"name": "r²SCAN+U+rVV10 (U = 2.5 eV on Fe), with Löwdin's projections of the states", "program": "our DFT code", "known_error": "In our tests on eleven compounds of Cr to Ni, VASP's U, which acts on other orbitals than our DFT code's, gave the d states 1 to 9 points more of the valence edge, in one made the lowest empty state another band's, and moved the d states' centre up by up to 0.4 eV and the anion's p down by up to 0.6 in the five where those were compared, while another choice of orbitals often changes a share by 10 to 60% of itself."}, "notes": ["Our DFT code projects the states on free atoms' orbitals, made orthogonal by Löwdin's method, and our own script averages over energy, so counts and shares are approximate.", "A shell's centre is the mean energy of the middle 80% of its filled states, over all its element's atoms, and its marks are the means around their 10% and 90% points. Its count includes its share of the bonds, so a formally empty shell has one too.", "Energies are from the valence-band top, and states are counted down to −12 eV, or −17 for Cs 5p and Cl 3p. A shell may have gaps between its marks, so its centre is a mean and needn't be a level. Weight in a distant band can pull a mark far out, and the centre too.", "The U lowers the filled states of the shell that it acts on and raises the empty ones, so these figures depend on its size.", "The shares of the highest filled and the lowest empty state are means over any states that are degenerate with them. Those within 0.3 eV can differ, since a flatter band nearby can outweigh that state.", "The rest of the states lies in shells that aren't named, such as most elements' outer s, or in no orbital, as between the atoms. Most metals' empty p shells aren't projected on, so their neighbours' counts and shares take in part of that weight.", "The empty d shell of Cs isn't projected on, so the other atoms' shares take in part of that weight.", "These states are calculated without spin–orbit coupling, which would split Cs 5p.", "The remaining notes are on the crystal's structure and ground state.", "In our tests on five chlorides and bromides, the gap in r²SCAN with a U was up to 1.5 eV too narrow.", "r²SCAN+U+rVV10 can choose the wrong magnetic order, or give one to a crystal that really has none."], "structure": {"cell": {"a": 7.195, "c": 17.697}, "sites": [["Cs", "2b", 0, 0, 0.25], ["Cs", "4f", "1/3", "2/3", 0.0816], ["Fe", "4f", "1/3", "2/3", 0.6545], ["Cl", "6h", 0.5154, 0.0308, 0.25], ["Cl", "12k", 0.1746, 0.3492, 0.5891]], "relaxed_in": "r²SCAN+U+rVV10 (U = 2.5 eV on Fe)", "starting_structure": "a measured one from the Crystallography Open Database"}, "values": {"filled_shells": {"Cs 5p": {"electrons_per_atom": 6.0, "centre_eV": -5.82, "lower_mark_eV": -6.0, "upper_mark_eV": -5.4}, "Fe 3d": {"electrons_per_atom": 5.8, "centre_eV": -5.56, "lower_mark_eV": -6.3, "upper_mark_eV": -1.7}, "Cl 3p": {"electrons_per_atom": 5.6, "centre_eV": -1.38, "lower_mark_eV": -3.2, "upper_mark_eV": -0.3}}, "shares_within_0.3_eV_of_the_valence_band_top_percent": {"Cl 3p": 94, "Fe 3d": 5, "the rest": 1}, "shares_within_0.3_eV_of_the_conduction_band_bottom_percent": {"Fe 3d": 87, "Cl 3p": 11, "the rest": 2}, "shares_of_the_highest_filled_state_percent": {"Cl 3p": 92, "Fe 3d": 7, "the rest": 1}, "shares_of_the_lowest_empty_state_percent": {"Fe 3d": 86, "Cl 3p": 11, "the rest": 2}}, "ground_state": {"method": "r²SCAN+U+rVV10", "program": "our DFT code", "energy_above_hull_meV_per_atom": 0, "magnetic_order": "antiferromagnetic"}, "notes_on_the_results": {"notes": ["The highest energy at which Cs 5p holds most of the states is −5.69 eV, and the next band begins 1.60 eV above that."]}, "run_times": {"this_property": ["Our DFT code, r²SCAN+U+rVV10 single point with density of states (56 atoms, 36 k-points, 160-point k-mesh for the density of states, spin-polarised): 7.5 min on 16 vCPUs (AMD EPYC)."]}}